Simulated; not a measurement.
{"formula": "Rb2InAlSe4", "space_group": "Fddd", "property": "electric field gradients and quadrupole couplings", "method": {"name": "r²SCAN+rVV10", "program": "dft", "known_error": "In our tests on 74 crystals, 83 quadrupole couplings of various elements lay typically 10% from the measured ones, and within 25% four times in five, though small ones can be far off."}, "notes": ["The gradients are for atoms at rest. Vzz is the tensor's principal value of largest size. A coupling is the size of eQVzz/h, for the isotope's tabulated quadrupole moment Q (Stone, IAEA, INDC(NDS)-0833, 2021).", "Spin–orbit coupling is left out, which can move the gradients at and beside In. In our tests it moved some heavy elements' by next to nothing, and Bi's in Bi₂Se₃ by over half.", "The remaining notes are on the crystal's structure and ground state.", "The gap in r²SCAN+rVV10 is typically 20 to 30% too narrow, by our tests."], "values": {"sites": {"Rb": {"Vzz_1e21_V_per_m2": 3.5, "asymmetry": 0.16, "isotope": "87Rb", "quadrupole_coupling_size_MHz": 11.3, "highest_NQR_line_MHz": 5.67}, "In": {"Vzz_1e21_V_per_m2": -3.69, "asymmetry": 0.77, "isotope": "115In", "quadrupole_coupling_size_MHz": 69.0, "highest_NQR_line_MHz": 10.9}, "Al": {"Vzz_1e21_V_per_m2": -0.084, "asymmetry": 0.13, "Vzz_axis": "along b", "isotope": "27Al", "quadrupole_coupling_size_MHz": 0.298, "highest_NQR_line_MHz": 0.089}, "Se": {"Vzz_1e21_V_per_m2": -18.4, "asymmetry": 0.52}}}, "structure": {"origin_choice": 2, "cell": {"a": 6.239, "b": 13.889, "c": 24.242}, "sites": [["Rb", "16g", 0.125, 0.125, 0.3055], ["In", "8a", 0.125, 0.125, 0.125], ["Al", "8b", 0.125, 0.125, 0.625], ["Se", "32h", 0.1053, 0.275, 0.819]], "relaxed_in": "r²SCAN+rVV10", "starting_structure": "a calculated one from the Alexandria database"}, "ground_state": {"method": "r²SCAN+rVV10", "program": "dft", "energy_above_hull_meV_per_atom": 72, "magnetic_order": "none"}, "notes_on_the_results": {"notes": ["By Löwdin's projections, Al's p orbital along the axis of Vzz holds 0.60 electrons, and the two across it 0.55 each on average. These counts move charge from anions to cations, so they compare only between sites with like neighbours, and to about 0.03 electron. In our tests an imbalance of under 0.2 electron followed the gradient poorly."]}, "run_times": {"this_property": ["r²SCAN+rVV10 single point with electric field gradients (16 atoms, 80 k-points): 16 s on 16 vCPUs (Intel Xeon).", "r²SCAN+rVV10 single point (16 atoms, 80 k-points): 35 s on 16 vCPUs (Intel Xeon).", "Together these used 14 vCPU-minutes."]}}